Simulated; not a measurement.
{"material": "amorphous Ge₃₃Sb₂₆Te₃₀S₁₁", "family": "infrared chalcogenide glasses", "design": {"base": "Ge", "second": "Sb", "second_percent": 26, "third": "S", "third_percent": 11, "fourth": "Te", "fourth_percent": 30}, "nominal_atomic_percent": {"Ge": 33.0, "S": 11.0, "Sb": 26.0, "Te": 30.0}, "method": "One cell of this glass, which learned potentials quenched from the melt and DFT then relaxed. One cell's values scatter about the glass's. The melts were cooled under a load, which was chosen to bring six trial glasses near their measured densities. So fast a quench leaves more disorder than a real glass has, and the composition may really crystallise or unmix. VASP then calculated the cells in r²SCAN+rVV10 at one k-point, without spin. A cell counts as relaxed if no force is over 0.15 eV/Å. A learned potential proposes how the ions follow a strain or a field, and directions in which it slides are pinned. That can leave one cell's modulus a fifth too high. The moduli are Voigt's averages, an upper bound. Neighbours are counted within 0.4 Å of the sum of their covalent radii but not across four-membered rings, and their means are over the atoms. The mean bond length averages each kind of bond's median. The formation energy is from the elements' crystals and molecules, whose runs had their own cutoff and k-meshes, with no correction. The electrons' responses are plain r²SCAN's. The spectrum is of independent electrons on a finer mesh, with the empty bands raised by HSE06's shift. Tauc's line is fitted where α is 100,000 to 400,000 per cm. The index is at 1550 nm, from that spectrum alone. The index leaves out the defects' absorption, below the Tauc gap or under 0.25 eV in r²SCAN. A nearly gapless cell's index can be a fifth from the others'.", "check_against_measurements": {"summary": "Against measurements on chalcogenide films and glasses, this method's mean error, and its root-mean-square error in a change, were: density 3% low and 4% (32 cases, and 1 with no value); Young's modulus 14% low and 20% (32 cases); index 7% high and 11% (18 cases); dielectric constant κ 4% high and 24% (8 cases, and 2 with no value); Tauc gap 22% low and 29% (27 cases). Over amorphous materials of all sorts, they were 1% high and 2% for 50 bond lengths, and 1% high and 13% for 53 coordination numbers. Between like materials the Tauc gap did no better than predicting no change. There were too few cases to judge dielectric constant κ. No formation energy or thermal conductivity was compared.", "properties": {"density": {"bar": "met", "least_change_taken_as_resolved": "10%"}, "Young's modulus": {"bar": "missed, with an error in a change of 20%, against a bar of 13% and 44% for predicting no change", "least_change_taken_as_resolved": "22%"}, "refractive index": {"bar": "missed, with an error in a change of 11%, against a bar of 3.5% and 22% for predicting no change", "least_change_taken_as_resolved": "13%"}, "mean bond length": {"bar": "missed, with an error in a change of 2.7% among films, against a bar of 2% and 22% for predicting no change", "least_change_taken_as_resolved": "4%"}, "mean coordination number": {"bar": "missed, with an error in a change of 13% (15% among films), against a bar of 10% and 69% for predicting no change", "least_change_taken_as_resolved": "17%"}}, "failed": {"Tauc gap, between like materials": "an error in a change of 29%, against a bar of 9% and 24% for predicting no change"}}, "atoms_in_the_cell": {"Ge": 33, "S": 11, "Sb": 26, "Te": 30}, "density_g_per_cm3": 5.355, "youngs_modulus_gpa": 28.982, "mean_coordination": 3.0, "mean_bond_length_angstrom": 2.675, "formation_energy_ev_per_atom": 0.032, "bulk_modulus_gpa": 23.158, "shear_modulus_gpa": 11.221, "failures": [], "structure_from_the_learned_potential": {"cubic_cell_side_angstrom": 14.412, "positions_angstrom": {"Ge": [[11.654, 1.827, 3.913], [7.99, 8.666, 7.357], [6.082, 9.519, 4.661], [11.407, 12.145, 11.149], [4.654, 14.147, 13.772], [13.726, 2.438, 1.104], [12.549, 8.772, 2.115], [5.605, 11.895, 14.191], [1.077, 5.803, 1.641], [12.58, 0.913, 11.288], [9.716, 12.534, 3.753], [9.174, 2.089, 10.088], [13.752, 5.372, 8.447], [0.436, 3.015, 11.102], [3.564, 13.481, 5.57], [2.16, 3.703, 5.289], [13.267, 6.247, 12.853], [10.179, 10.274, 14.314], [14.17, 7.769, 9.072], [12.416, 9.591, 5.909], [1.308, 12.639, 4.654], [2.602, 6.783, 12.315], [11.725, 9.884, 12.321], [4.097, 10.594, 7.924], [2.401, 4.681, 10.932], [0.468, 7.999, 2.7], [7.49, 13.552, 2.905], [2.283, 9.734, 2.882], [8.074, 10.238, 9.338], [0.495, 9.132, 6.156], [5.193, 0.949, 5.763], [1.261, 4.028, 7.694], [8.614, 9.254, 5.004]], "S": [[1.476, 8.888, 8.157], [8.462, 6.557, 7.955], [12.247, 7.71, 0.129], [10.949, 13.999, 12.416], [13.273, 4.653, 10.547], [2.768, 5.338, 8.804], [2.184, 10.342, 5.143], [9.308, 11.293, 5.637], [0.816, 2.169, 8.953], [0.907, 5.437, 13.827], [11.297, 1.768, 9.458]], "Sb": [[3.725, 10.039, 13.738], [4.736, 8.592, 2.509], [6.75, 1.438, 13.58], [8.892, 6.359, 14.031], [8.179, 14.381, 11.442], [12.058, 11.357, 1.491], [6.257, 4.92, 9.721], [10.405, 7.698, 3.449], [7.277, 14.384, 7.198], [5.648, 11.016, 10.205], [9.582, 2.997, 2.571], [8.632, 8.65, 1.366], [10.937, 5.255, 1.362], [8.705, 14.335, 0.678], [10.475, 6.688, 9.369], [8.219, 11.987, 13.487], [6.927, 4.736, 0.904], [5.953, 13.833, 9.698], [3.436, 0.096, 1.789], [6.029, 8.379, 12.948], [4.342, 6.204, 4.222], [7.124, 6.202, 3.374], [13.274, 2.096, 6.14], [2.52, 14.087, 12.078], [3.515, 0.921, 9.584], [12.053, 14.048, 7.364]], "Te": [[2.494, 13.051, 7.963], [5.471, 8.073, 6.848], [1.682, 1.895, 0.148], [13.586, 13.09, 9.924], [13.711, 11.342, 13.65], [4.702, 6.247, 14.311], [1.173, 1.251, 4.765], [8.749, 4.501, 11.183], [4.567, 3.344, 6.444], [4.981, 7.595, 10.486], [9.005, 8.706, 11.186], [7.893, 2.657, 7.922], [4.646, 3.339, 11.489], [2.656, 11.297, 11.417], [12.042, 9.303, 8.623], [0.757, 6.808, 5.008], [5.425, 12.006, 2.386], [8.563, 4.287, 4.831], [0.358, 8.272, 11.546], [9.689, 12.311, 9.051], [11.628, 5.297, 7.052], [9.919, 0.354, 5.244], [6.148, 1.379, 3.369], [3.238, 4.375, 2.327], [5.702, 11.797, 6.088], [12.964, 12.19, 5.355], [12.742, 0.27, 2.125], [13.741, 4.324, 2.956], [11.983, 3.421, 13.78], [1.457, 12.125, 1.945]]}}, "structure_relaxed_by_dft": {"cubic_cell_side_angstrom": 14.456, "positions_angstrom": {"Ge": [[11.695, 1.782, 3.782], [8.029, 8.756, 7.515], [6.157, 9.435, 4.739], [11.575, 12.266, 11.246], [4.746, 14.25, 13.723], [13.836, 2.469, 1.071], [12.394, 8.816, 2.267], [5.594, 11.934, 14.091], [0.936, 5.805, 1.636], [12.659, 1.116, 11.229], [9.605, 12.521, 3.704], [9.273, 2.156, 10.142], [13.835, 5.451, 8.554], [0.548, 2.965, 11.133], [3.614, 13.532, 5.442], [2.173, 3.671, 5.337], [13.322, 6.194, 12.795], [10.079, 10.264, 0.079], [14.215, 7.867, 9.143], [12.266, 9.681, 6.01], [1.333, 12.639, 4.458], [2.748, 6.855, 12.208], [11.826, 9.314, 12.902], [4.105, 10.676, 7.897], [2.496, 4.678, 10.971], [0.335, 7.978, 2.74], [7.426, 13.591, 2.81], [2.261, 9.573, 2.874], [8.164, 10.408, 9.421], [0.342, 9.152, 6.151], [5.276, 0.955, 5.619], [1.305, 4.104, 7.763], [8.685, 9.285, 5.141]], "S": [[1.405, 9.002, 8.131], [8.558, 6.656, 8.085], [12.306, 7.745, 0.202], [11.094, 14.295, 12.379], [13.388, 4.647, 10.657], [2.887, 5.357, 8.847], [2.07, 10.324, 5.071], [9.41, 11.347, 5.657], [0.864, 2.204, 8.958], [0.904, 5.434, 13.877], [11.394, 1.995, 9.429]], "Sb": [[3.662, 10.126, 13.638], [4.818, 8.568, 2.526], [6.922, 1.374, 13.568], [8.749, 6.476, 14.169], [8.418, 14.366, 11.418], [11.944, 11.427, 1.671], [6.315, 4.914, 9.844], [10.332, 7.605, 3.644], [7.39, 14.4, 7.12], [5.677, 11.153, 10.145], [9.58, 2.814, 2.377], [8.553, 8.67, 1.614], [10.823, 5.199, 1.367], [8.774, 14.174, 0.575], [10.569, 6.77, 9.498], [8.222, 11.868, 13.382], [6.775, 4.822, 0.965], [6.089, 13.939, 9.684], [3.522, 0.059, 1.755], [6.036, 8.429, 13.012], [4.317, 6.271, 4.32], [7.116, 6.067, 3.536], [13.296, 2.143, 6.059], [2.626, 14.284, 12.011], [3.686, 0.982, 9.464], [12.087, 14.197, 7.478]], "Te": [[2.616, 13.204, 7.891], [5.503, 8.126, 6.989], [1.839, 1.986, 0.174], [13.733, 13.396, 9.879], [13.503, 11.292, 13.763], [4.518, 6.351, 14.416], [1.136, 1.24, 4.781], [8.824, 4.581, 11.261], [4.523, 3.238, 6.576], [5.03, 7.599, 10.524], [8.973, 8.817, 11.29], [7.92, 2.622, 7.967], [4.752, 3.359, 11.618], [2.497, 11.488, 11.43], [12.039, 9.385, 8.742], [0.655, 6.8, 5.056], [5.452, 11.929, 2.258], [8.399, 3.856, 4.737], [0.434, 8.323, 11.599], [9.799, 12.474, 8.952], [11.687, 5.356, 7.172], [10.015, 0.284, 5.146], [5.95, 1.432, 3.069], [3.151, 4.472, 2.438], [5.709, 11.793, 5.971], [13.192, 12.211, 5.75], [12.895, 0.241, 2.033], [13.669, 4.306, 2.967], [12.014, 3.502, 13.809], [1.554, 11.875, 1.809]]}}, "run_times": ["melt and quench on a learned NEP in LAMMPS, and an anneal on PET-MAD-S 1.6, 6 runs (100 atoms): 772 to 1,174 s each on 4 vCPUs (AMD EPYC, Intel Xeon).", "r²SCAN+rVV10 relaxation in VASP, 6 runs (100 atoms): 592 to 1,613 s each on 16 vCPUs (AMD EPYC, Intel Xeon).", "r²SCAN response to a field in VASP, 3 runs (100 atoms): 2,482 to 3,535 s each on 16 vCPUs (AMD EPYC, Intel Xeon).", "r²SCAN+rVV10 force constants in VASP, 3 runs (100 atoms): 724 to 955 s each on 16 vCPUs (AMD EPYC).", "r²SCAN+rVV10 elastic constants in VASP, 6 runs (100 atoms): 829 to 2,677 s each on 16 vCPUs (AMD EPYC, Intel Xeon).", "HSE06 levels in VASP, 4 runs (100 atoms): 147 to 237 s each on 16 vCPUs (AMD EPYC, Intel Xeon).", "r²SCAN optical spectrum in VASP, 4 runs (100 atoms): 493 to 784 s each on 16 vCPUs (AMD EPYC, Intel Xeon).", "r²SCAN response to a field in VASP, with no result: 102 s on 16 vCPUs (Intel Xeon)."]}